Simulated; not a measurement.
{"formula": "K2ReCl6", "space_group": "Fm-3m", "property": "refractive index and optical absorption", "method": {"name": "r²SCAN+rVV10 by independent particles, moved to HSE06's gap, without excitons, local fields, phonons or spin–orbit coupling", "program": "dft", "known_error": "We have no test on magnets, and in our tests on 54 other crystals with direct gaps over 1.2 eV, it missed the refractive index measured below the gap by 3% on average."}, "notes": ["In a magnet one shift for all transitions is crude, and those within an ion's own shell, which colour many such crystals, are missing. Its magnetic order, with its orbitals, has less symmetry than the given structure, and so adds to any difference between polarisations. Domains, or warmth, would average that part out. If p, d or f levels of Re form a band edge, spin–orbit coupling mixes them, which can brighten a weak or forbidden transition, though not one that parity forbids.", "Spin–orbit coupling, which is left out, may change the gap and this spectrum.", "The onsets share the error of HSE06's gap. In our one test on a magnet of a 4d or 5d metal HSE06's gap was about 2 eV wider than the measured one, and in 44 magnetic insulators of 3d metals it missed by 0.7 eV on average.", "The remaining notes are on the crystal's structure and ground state.", "Without a U, the gap in r²SCAN+rVV10 of a compound with moments on an open d shell can be several times too narrow.", "The magnetic orders were compared without spin–orbit coupling, which is strong on Re, and can change which is lowest.", "r²SCAN+rVV10 can choose the wrong magnetic order, or give one to a crystal that really has none."], "caution": "Some of these results are doubtful; see the notes after them.", "values": {"refractive_index_at_long_wavelengths": 1.86, "electronic_permittivity": 3.46, "refractive_index_at_589_nm": 1.92, "abbe_number": 17, "onset_of_direct_absorption_at_1_per_μm_eV": 3.23, "onset_above_band_gap_eV": 0.51, "onset_of_direct_absorption_at_10_per_μm_eV": 3.29, "direct_absorption_at_589_nm_per_μm": 0, "efficiency_of_an_ideal_solar_cell_0.5_μm_thick_by_direct_absorption_percent": 1.3}, "structure": {"cell": {"a": 9.73}, "sites": [["K", "8c", 0.25, 0.25, 0.25], ["Re", "4a", 0, 0, 0], ["Cl", "24e", 0.2424, 0, 0]], "relaxed_in": "r²SCAN+rVV10", "starting_structure": "a measured one from the Crystallography Open Database"}, "ground_state": {"method": "r²SCAN+rVV10", "program": "dft", "energy_above_hull_meV_per_atom": 0, "magnetic_order": "antiferromagnetic"}, "notes_on_the_results": {"notes": ["Every transition is moved up by 1.09 eV, which makes the least direct gap 3.01 eV, as in HSE06. The band gap in HSE06 is 2.72 eV, and without phonons nothing is absorbed between the two.", "The transition across r²SCAN+rVV10's least direct gap is forbidden or nearly so: its Kane energy 2|p|²/m is under 0.01 eV. The first transition at that point whose mean Kane energy is 1 eV or more lies 1.60 eV higher.", "The polarisations' onsets lie close together: their spread, from where one reaches 1 per μm to where all do, is 0.01 eV.", "Up to 10 eV, the mean ε₂, smoothed, has 6 peaks, of which the lowest in energy and the most prominent are 1.7 at 3.3 eV, 3.7 at 4.9 eV, 3.4 at 7.2 eV and 3.1 at 8.1 eV.", "Sunlight (AM1.5G) offers 3.8 mA/cm² above the band gap of 2.72 eV, of which a film 500 nm thick on a mirror, with no reflection at its front, absorbs 0.6 by direct transitions. With only the radiative loss of a perfect absorber with that gap, a film's efficiency would be 1.3%.", "The order of its spins splits polarisations that the given structure makes alike, so the spread of the onsets is unsure, and the birefringence may owe something to that order."]}, "run_times": {"this_property": ["HSE06 single point with band energies (18 atoms, 3×3×3 k-mesh, bands at 7 k-points, spin-polarised): 47 s on 16 vCPUs (AMD EPYC).", "r²SCAN+rVV10 single point with independent-particle optics, 2 runs (18 atoms, 108 k-points, spin-polarised): 23 s (1 k-point for the optics, 42 empty bands) and 4.4 min (94 empty bands) on 16 vCPUs (AMD EPYC).", "Together these used 89 vCPU-minutes."]}}